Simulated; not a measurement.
{"formula": "Mg2InNbO6", "space_group": "R3", "property": "band gap", "method": {"name": "HSE06, without phonons or spin–orbit coupling, but for the values that name the coupling", "program": "dft"}, "notes": ["HSE06's band edges were sought on its k-mesh, at points where the ground state's bands lie at or near their edges, and where its own levels pointed to a narrower gap. So a place that symmetry doesn't fix is usually taken from those bands, and is only rough.", "Coordinates of k are in the reciprocal axes of the conventional cell."], "structure": {"cell": {"a": 5.243, "c": 14.12}, "sites": [["Mg", "3a", 0, 0, 0], ["Mg", "3a", 0, 0, 0.4976], ["In", "3a", 0, 0, 0.7128], ["Nb", "3a", 0, 0, 0.207], ["O", "9b", 0.01, 0.7148, 0.1064], ["O", "9b", 0.0275, 0.3426, 0.2678]], "relaxed_in": "r²SCAN", "starting_structure": "a calculated one from the Alexandria database"}, "values": {"band_gap_eV": 4.88, "gap_type": "indirect", "valence_top_at": "near k = (0, 0, 0.75)", "conduction_bottom_at": "zone-boundary point k = (0, 0.5, 1)", "least_direct_gap_eV": 5.03, "least_direct_gap_at": "zone-boundary point k = (0, 0.5, 1)", "band_gap_with_spin_orbit_eV": 4.87}, "ground_state": {"method": "r²SCAN", "program": "dft", "energy_above_hull_meV_per_atom": 26, "band_gap_eV": 3.84, "magnetic_order": "none"}, "notes_on_the_results": {"notes": ["The gap with spin–orbit coupling is HSE06's, less the 0.01 eV that the coupling takes from the gap in r²SCAN on this structure."], "on_the_method": {"known_error": "In our tests on 35 oxides of early transition metals to which it gave over 4 eV, HSE06's gap was always wider than the measured one, mostly an edge of absorption, by 1.0 eV on average."}}, "run_times": {"this_property": ["HSE06 single point with band energies (10 atoms, 4×4×4 k-mesh, bands at 3 k-points): 16 s on 16 vCPUs (AMD EPYC).", "r²SCAN+SOC single point with band energies (10 atoms, 98 k-points, with a search for the band edges over many further k-points): 16 s on 16 vCPUs (AMD EPYC).", "Together these used 8.5 vCPU-minutes.", "Of these, the runs added for a study of the band edges with spin–orbit coupling (methods run: r²SCAN+SOC) used 4.3 vCPU-minutes.", "A calculation may also rest on runs that weren't added for it."]}}